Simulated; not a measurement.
{"subject": "Diffusion of one Al adatom on Al(111) under 3% of biaxial compression", "series": ["Adatoms on Al(111) under 3% of biaxial compression, in which the adatom changes", "Al adatoms on Al(111), under strain, in which the biaxial strain changes"], "substrate": "The cell has Al₆₄ and one adatom, in 10.95 × 10.95 Å at 60°, and is 22.4 Å high. It was cut from the fcc crystal (a = 3.990 Å in r²SCAN+rVV10), with close-packed rows along x, and its lowest 32 atoms are held. The clean slab was relaxed in each semilocal method, also from one random shake, which found nothing lower by over 0.02 eV. No other reconstruction was tried, whatever the real face does.", "method": {"r²SCAN+rVV10": "Plane-wave PAW in the DFT code, with a cutoff of 450 eV (the middle of a smooth one), 3 × 3 k-points centred on Γ, Gaussian smearing of 0.15 eV extrapolated to zero, and a dipole correction. Sites and saddles were run without spin, unless a test of each found a lower magnetic state. Each site and saddle is converged to 0.03 eV/Å on DFT's own forces, and each saddle's DFT curvature along its path is negative or nearly zero, unless a doubt says otherwise. Forces had an SCF tolerance of 1e-6 eV an atom, which is looser than the default. Each energy had the default, and the program's search for lower electronic states.", "PBEsol": "Converged in the same way at its own lattice constant (+0.6%), with a cutoff of 420 eV. Its points began at r²SCAN+rVV10's, and it had no search of its own for other sites or paths.", "RPBE": "Converged in the same way at its own lattice constant (+1.9%), with a cutoff of 420 eV. Its points began at r²SCAN+rVV10's, and it had no search of its own for other sites or paths.", "search": "The learned potential PET-MAD-S v1.6.0 and then PET-OMAD-S v1.0.0, corrected to this case's 10 r²SCAN+rVV10 points, proposed the structures. From 6 unlike places it found 2 sites and traced 2 paths between sites, and 4 exchanges with one surface atom, of which DFT followed the lowest if it came within about 0.6 eV of the hops. Every energy here is DFT's, but which sites a saddle joins, and the stability of each point in other directions, rest on that corrected potential.", "left_out": "The energies have no zero-point or thermal part, and no spin–orbit coupling. The cell is neutral, and the surface has no defects but those named."}, "known_errors": ["No measurement on a strained, capped, alloyed or partly covered metal was compared. Against 87 measured barriers on flat faces, mostly of metals, r²SCAN+rVV10's median error is 26% (0.08 eV), more often too high than too low, which misses our mark of 20%. Between cases that share an adatom or a substrate and differ by over 0.1 eV, it has the right order in 169 of 186 pairs, with a mean error of 47% of the mean difference. The measurements have errors too, and those of different laboratories sometimes differ severalfold. On the 67 that all three have, the median errors are 25% in r²SCAN+rVV10, 26% in PBEsol and 19% in RPBE.", "Against 26 measured adsorption energies of metal atoms, nearly all on metals, r²SCAN+rVV10's median error is 26% (0.53 eV; always guessing the measured median gives 15%), and it binds too strongly in 21. That misses our mark of 10%.", "A harder search from other starts, begun on another potential, was made for 24 random cases of this sort. It changed none of 31 barriers by over 0.03 eV, and 2 more had a value in only one of the searches. Rearranged structures are only met by chance, and it met one over 0.1 eV below the usual search's lowest in 1 of those cases. In one its lowest site was 1.6 eV (20%) higher.", "In 15 random cases on flat metals, two more layers with a finer k-mesh and more vacuum changed barriers by a mean of 0.01 eV (2% of their mean size) and at most 0.03 eV, and adsorption energies by a mean of 0.04 eV (1% or less of their mean size) and at most 0.14 eV. In 1 case the larger cell gave no barrier. In one more the two cells' lowest sites were unlike structures, 2.8 eV apart.", "In 11 random cases on flat metals, a wider cell changed barriers by a mean of 0.01 eV (3% of their mean size) and at most 0.07 eV, and adsorption energies by a mean of 0.04 eV (1% of their mean size) and at most 0.11 eV. In one more the two cells' lowest sites were unlike structures, 1.1 eV apart."], "meanings": "An adsorption energy is from the clean slab and the free atom, and is negative where the atom binds. A barrier for hopping is the highest saddle on the lowest route that was found from the adatom's lowest site to a copy of it, less that site's energy. A structure counts as rearranged, and not as a site, if an atom of the slab has left its place, or if the adatom lies over 2 Å below where it would touch the slab from above (by covalent radii).", "energies_eV": {"barrier for hopping, in the easiest direction": {"r²SCAN+rVV10": 0.029, "PBEsol": 0.015, "RPBE": 0.015}, "adsorption energy": {"r²SCAN+rVV10": -2.594, "PBEsol": -2.746, "RPBE": -2.24}}, "agreement_between_methods": ["The barrier for hopping spans 0.014 eV among these 3 methods, or 71% of their mean size.", "The adsorption energy spans 0.506 eV among these 3 methods, or 20% of their mean size.", "They agree on the sign of each energy that more than one of them gives."], "rates_per_second": {"about": "At 25, 100, 250 and 400 °C, for crossing one copy of that saddle from the site that its barrier counts from, by transition-state theory with no tunnelling or recrossing. Every method takes r²SCAN+rVV10's prefactors, which treat the adatom alone, on a held slab, as a quantum harmonic oscillator. The prefactors haven't been checked against measurements, and an error of 0.1 eV in a barrier changes a rate 49-fold at 25 °C and 5.6-fold at 400 °C.", "hopping, in the easiest direction": {"prefactor": "3.1e12, 3.1e12, 3.1e12, 3.1e12 (from vibrations of 3.6, 3.6 and 6.3 THz at the site, and 4.2 and 6.2 THz across the saddle)", "note": "The barrier is under 3 kT from 25 °C in r²SCAN+rVV10, PBEsol and RPBE. The motion is then no longer by separate hops, and the rate is only a scale.", "r²SCAN+rVV10": "1.0e12, 1.3e12, 1.6e12, 1.9e12", "PBEsol": "1.7e12, 1.9e12, 2.2e12, 2.4e12", "RPBE": "1.7e12, 1.9e12, 2.2e12, 2.4e12", "fastest_over_slowest": "1.7, 1.5, 1.4, 1.3"}}, "routes_in_r²SCAN+rVV10": {"barrier for hopping, in the easiest direction": "Routes of this height span the whole plane. On the corrected potential one of them has 2 moves, of 1.6 and 1.6 Å, and advances by (2.7, 0.0) Å."}, "sites_and_saddles_in_r²SCAN+rVV10": {"lowest site": {"place": "an hcp hollow (above an atom of the second layer)", "nearest_neighbours_A": "3 Al at 2.67", "height_over_the_clean_slab's_outermost_atom_A": 2.09, "most_displaced_atom_of_the_slab": "Al, by 0.06 Å", "adatom's_Hirshfeld_moment_muB": 0.0, "change_in_the_work_function_eV": 0.1, "atoms_around_the_adatom_A": "Al 0.00 0.00 0.00; Al 0.00 -1.63 -2.11; Al 1.42 0.82 -2.11; Al -1.42 0.82 -2.11; Al 2.75 -1.59 -2.04; Al -2.75 -1.59 -2.04; Al 0.00 3.18 -2.04"}, "saddle of the hop": {"energy_over_the_lowest_site_eV": 0.029, "place": "0.3 Å from an fcc hollow (above no atom of the second layer)", "nearest_neighbours_A": "2 Al at 2.65, 1 Al at 2.77", "height_over_the_clean_slab's_outermost_atom_A": 2.11, "most_displaced_atom_of_the_slab": "Al, by 0.11 Å", "adatom's_Hirshfeld_moment_muB": 0.0, "change_in_the_work_function_eV": 0.13, "adatom's_rough_share_of_the_motion_along_the_path": 0.78, "atoms_around_the_adatom_A": "Al 0.00 0.00 0.00; Al -0.31 1.49 -2.17; Al 1.14 -1.02 -2.16; Al -1.65 -0.96 -2.01; Al 2.41 1.39 -2.01; Al -3.04 1.42 -2.08; Al -0.29 -3.35 -2.08"}, "other site 1": {"energy_over_the_lowest_site_eV": 0.025, "place": "an fcc hollow (above no atom of the second layer)", "nearest_neighbours_A": "2 Al at 2.68, 1 Al at 2.69", "height_over_the_clean_slab's_outermost_atom_A": 2.13, "most_displaced_atom_of_the_slab": "Al, by 0.05 Å", "adatom's_Hirshfeld_moment_muB": 0.0, "change_in_the_work_function_eV": 0.13, "atoms_around_the_adatom_A": "Al 0.00 0.00 0.00; Al 1.40 -0.82 -2.14; Al -0.01 1.62 -2.14; Al -1.42 -0.82 -2.13; Al 2.73 1.57 -2.09; Al -0.01 -3.17 -2.09; Al -2.75 1.58 -2.09"}}, "clean_surface": {"work_function_eV": {"r²SCAN+rVV10": 4.14, "PBEsol": 4.13, "RPBE": 4.01}}, "free_atom": {"moment_muB": {"r²SCAN+rVV10": 1.0, "PBEsol": 1.0, "RPBE": 1.0}}, "run_times": ["r²SCAN+rVV10 relaxation of a bulk metal in the DFT code (1 atoms): 7 s on 8 vCPUs (AMD EPYC).", "r²SCAN+rVV10 relaxation of a clean slab (64 atoms): 68 s on 16 vCPUs (AMD EPYC).", "search for sites and paths on the learned potential PET-MAD-S v1.6.0 (65 atoms): 264 s on 8 vCPUs (Intel Xeon).", "r²SCAN+rVV10 single points that steer the search in the DFT code, 2 runs (65 atoms): 32 to 111 s each on 16 vCPUs (AMD EPYC 9755).", "search for sites and paths on the learned potential PET-OMAD-S v1.0.0, corrected to the DFT points so far, 2 runs (65 atoms): 230 to 304 s each on 8 vCPUs (AMD EPYC).", "r²SCAN+rVV10 points that settle a minimum, and its search for lower states, in the DFT code, 2 runs (65 atoms): 115 to 181 s each on 16 vCPUs (AMD EPYC, Intel Xeon 6975P-C).", "r²SCAN+rVV10 points that settle a saddle, and its search for lower states, in the DFT code (65 atoms): 153 s on 16 vCPUs (Intel Xeon 6975P-C).", "r²SCAN+rVV10 single point of a clean slab, with the search for lower states, in the DFT code (64 atoms): 329 s on 16 vCPUs (Intel Xeon).", "r²SCAN+rVV10 states of a free atom in the DFT code (1 atoms): 222 s on 8 vCPUs (AMD EPYC).", "r²SCAN+rVV10 single points for the adatom's vibrations in the DFT code, 2 runs (65 atoms): 73 to 123 s each on 16 vCPUs (AMD EPYC, Intel Xeon).", "PBEsol relaxation of a bulk metal in the DFT code (1 atoms): 5 s on 8 vCPUs (AMD EPYC).", "PBEsol relaxation of a clean slab, 2 runs (64 atoms): 31 to 43 s each on 16 vCPUs (AMD EPYC, Intel Xeon).", "PBEsol single point of a clean slab, with the search for lower states, in the DFT code (64 atoms): 60 s on 16 vCPUs (AMD EPYC).", "PBEsol states of a free atom in the DFT code (1 atoms): 65 s on 8 vCPUs (AMD EPYC).", "PBEsol points that settle a minimum, and its search for lower states, in the DFT code, 2 runs (65 atoms): 58 to 105 s each on 16 vCPUs (Intel Xeon, Intel Xeon 6975P-C).", "PBEsol points that settle a saddle, and its search for lower states, in the DFT code (65 atoms): 174 s on 16 vCPUs (Intel Xeon).", "RPBE relaxation of a bulk metal in the DFT code (1 atoms): 6 s on 8 vCPUs (AMD EPYC).", "RPBE relaxation of a clean slab, 2 runs (64 atoms): 24 to 107 s each on 16 vCPUs (Intel Xeon).", "RPBE single point of a clean slab, with the search for lower states, in the DFT code (64 atoms): 262 s on 16 vCPUs (Intel Xeon).", "RPBE states of a free atom in the DFT code (1 atoms): 41 s on 8 vCPUs (AMD EPYC).", "RPBE points that settle a minimum, and its search for lower states, in the DFT code, 2 runs (65 atoms): 51 to 99 s each on 16 vCPUs (AMD EPYC).", "RPBE points that settle a saddle, and its search for lower states, in the DFT code (65 atoms): 81 s on 16 vCPUs (Intel Xeon)."]}